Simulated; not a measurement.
{"formula": "MgCdS2", "space_group": "P1", "property": "orbital make-up of the electronic states", "method": {"name": "r²SCAN, with Löwdin's projections of the states", "program": "our DFT code", "known_error": "In our tests on 61 crystals, our DFT code and VASP agreed within 0.05 eV on a centre and 1 point on a share nine times in ten, but another choice of orbitals often changes a share by 10 to 60% of itself, and typically moves a centre by 0.1 eV, or by 0.3 for an early metal's d and 0.7 for a metal's p."}, "notes": ["Our DFT code projects the states on free atoms' orbitals, made orthogonal by Löwdin's method, and our own script averages over energy, so counts and shares are approximate.", "A shell's centre is the mean energy of the middle 80% of its filled states, over all its element's atoms, and its marks are the means around their 10% and 90% points. Its count includes its share of the bonds, so a formally empty shell has one too.", "In our tests against measurement (in arXiv:1505.05245 and arXiv:2007.11150), r²SCAN put the d states of Zn and Cd 1.6 to 3.2 eV too high.", "Energies are from the valence-band top, and states are counted down to −17 eV. A shell may have gaps between its marks, so its centre is a mean and needn't be a level. Weight in a distant band can pull a mark far out, and the centre too.", "The shares of the highest filled and the lowest empty state are means over any states that are degenerate with them. Those within 0.3 eV can differ, since a flatter band nearby can outweigh that state.", "The remaining notes are on the crystal's structure and ground state.", "The gap in r²SCAN is typically 20 to 30% too narrow, by our tests."], "caution": "Some of these results are doubtful; see the notes after them.", "values": {"filled_shells": {"Cd 4d": {"electrons_per_atom": 10.0, "centre_eV": -7.37, "lower_mark_eV": -7.6, "upper_mark_eV": -7.0}, "S 3p": {"electrons_per_atom": 5.3, "centre_eV": -1.73, "lower_mark_eV": -3.7, "upper_mark_eV": -0.5}}, "shares_within_0.3_eV_of_the_valence_band_top_percent": {"S 3p": 93, "Cd 4d": 4, "the rest": 3}, "shares_within_0.3_eV_of_the_conduction_band_bottom_percent": {"S 3p": 11, "the rest": 89}, "shares_of_the_highest_filled_state_percent": {"S 3p": 94, "Cd 4d": 4, "the rest": 2}, "shares_of_the_lowest_empty_state_percent": {"S 3p": 5, "the rest": 95}}, "structure": {"cell": {"a": 3.907, "b": 6.329, "c": 7.773, "alpha": 89.49, "beta": 76.39, "gamma": 89.11}, "sites": [["Mg", "1a", 0, 0, 0], ["Mg", "1a", 0.4588, 0.4133, 0.7128], ["Cd", "1a", 0.3243, 0.4967, 0.2467], ["Cd", "1a", 0.8779, 0.9135, 0.5434], ["S", "1a", 0.0435, 0.3019, 0.5366], ["S", "1a", 0.2883, 0.7873, 0.7396], ["S", "1a", 0.4893, 0.2387, 0.9952], ["S", "1a", 0.8219, 0.7585, 0.25]], "relaxed_in": "r²SCAN", "starting_structure": "a calculated one from the Alexandria database"}, "ground_state": {"method": "r²SCAN", "program": "our DFT code", "energy_above_hull_meV_per_atom": 76, "magnetic_order": "none"}, "notes_on_the_results": {"notes": ["The rest of the states lies in shells that aren't named, such as most elements' outer s, or in no orbital, as between the atoms. At the conduction-band bottom it is so large that the named shells are a poor description. Most metals' empty p shells aren't projected on, so their neighbours' counts and shares take in part of that weight.", "The remaining notes are on the crystal's structure and ground state.", "Another structure of this formula, one built by analogy in space group P-4m2, lies 59 meV per atom below the crystal."]}, "run_times": {"this_property": ["Our DFT code, r²SCAN single point with density of states (8 atoms, 112 k-points, 1,080-point k-mesh for the density of states): 48 s on 16 vCPUs (AMD EPYC)."]}}